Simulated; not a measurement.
{"formula": "Zn5Ga2", "space_group": "I4/mmm", "property": "Bader charges", "method": {"name": "r²SCAN, with Bader's analysis of the density", "program": "our DFT code", "known_error": "In our tests on over 100 crystals, our DFT code's and VASP's mean charges of an element differed by 0.01 e in the median, and by about 0.3 e at most, in perchlorates, where our DFT code's match a calculation with all the electrons."}, "notes": ["A Bader charge is not an oxidation state: in a salt it's usually smaller, and in an alloy it also counts how the atoms share the space.", "Our own script averages the atoms' charges, and gives any maximum of the density on a bond between two like atoms of a non-metal or metalloid to those atoms.", "Electrons between the atoms, as in an electride, count as an atom's unless the density has a maximum there."], "caution": "The crystal's structure or ground state is in some doubt; see the notes after the results.", "values": {"mean_charges_e": {"Zn": 0.01, "Ga": -0.03}, "mean_basin_volumes_Å3": {"Zn": 14.5, "Ga": 17.1}}, "structure": {"cell": {"a": 2.781, "c": 27.543}, "sites": [["Zn", "2a", 0, 0, 0], ["Zn", "4e", 0, 0, 0.1347], ["Zn", "4e", 0, 0, 0.4323], ["Ga", "4e", 0, 0, 0.2914]], "relaxed_in": "r²SCAN", "starting_structure": "a calculated one from the Alexandria database"}, "ground_state": {"method": "r²SCAN", "program": "our DFT code", "energy_above_hull_meV_per_atom": 64, "magnetic_order": "none"}, "notes_on_the_results": {"notes": ["The remaining notes are on the crystal's structure and ground state.", "Learned potentials relaxed some other structures of this formula and put them higher, and DFT didn't calculate them, so one may still be lower."]}, "run_times": {"this_property": ["Our DFT code, r²SCAN single point with Bader charges (7 atoms, 800 k-points): 25 s on 4 vCPUs (AMD EPYC)."]}}